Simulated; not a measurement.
{"property": "formation energy and charge levels of a defect in a 2D semiconductor or insulator", "host": "monolayer GaTe (GaSe type)", "formula": "GaTe", "defect": "Te on a site of Ga", "symbol": "Te_Ga", "series": ["Atoms on a site of Ga, in monolayer GaTe, with what is put in changing", "Monolayers with Te on the site of a cation, with the host changing"], "method": "Plane-wave PAW DFT in our DFT code, on a free-standing monolayer that repeats only in its plane, with no symmetry and no vibrations. r²SCAN+rVV10 made 83 rough relaxations in a cell of 36 sites at one k-point, from different sites, remade bonds, random moves and net spins, and from the lowest neutral shapes among 120 relaxations in the learned potential PET-MAD and in another. r²SCAN+rVV10 relaxed the lowest few at each charge in the main cell of 144 sites at Γ, and HSE06, which has no dispersion here, relaxed the lowest few of those, and each charge's shape at the next. r²SCAN+rVV10 also tried HSE06's lowest. rev-vdW-DF2 relaxed only r²SCAN+rVV10's lowest, or failing that HSE06's. Each of these three functionals has its own lattice, which is held. Forces were brought under 0.025 eV/Å. The charges from −2 to +2 were tried. The screened hybrid is a single point on HSE06's structure. It is r²SCAN with a share of exact exchange that follows the sheet's calculated screening, from 11% at short range to 100% at long range. Spin–orbit coupling is only in the values that name it, which are single points with any moment along the normal. Each listed charge's lowest state in the main cell was tested by our DFT code's search for lower electronic states. A charged cell is corrected to a lone defect by our own form of the dielectric-slab correction (after Komsa and others, Phys. Rev. X 4, 031044), with r²SCAN+rVV10's static polarisabilities and the far atoms' potentials. The large cell has 256 sites.", "lab_check_and_known_error": "This kind missed its lab check for levels, sites and ionisation energies, and passed it for the type of doping. The levels were measured by tunnelling in Mo and W dichalcogenides on substrates, while these sheets are free, and are themselves uncertain by 0.1 to 0.35 eV. With spin–orbit shifts added, HSE06's one-electron levels missed 21 measured depths by 0.30 eV on average (14% of the gap, against a mark of 10%), mostly by being shallower, and ordered 87% of clearly different pairs rightly. Its charge transition levels missed 12 by 0.29 eV (15%), the screened hybrid's by 0.27 (14%), and both ordered only 55% rightly. HSE06 had the measured type of doping in 24 of 26 cases, and the site, shape or spin in 10 of 14, some of them measured on thicker crystals, and two hosts' ionisation energies missed by 3% on average. Before doubtful measurements were set aside those were 25 of 29, 10 of 15 and, for three hosts, 6%. No formation energy was checked against a measurement. In r²SCAN+rVV10, and mostly in Mo and W dichalcogenides, a cell about twice as large moved formation energies and levels by 0.02 eV on average (under 1% of the mean energy or gap), though a shallow carrier's can move by 0.2. In that functional VASP repeated 49 formation energies to 0.02 eV on average (0.7% of their mean size), and 99 levels to under 0.01 eV (0.3% of the gap). In 59 cases from across this kind, a search with three times the starts found an HSE06 state that was over 0.1 eV lower (4% of a typical gap) at 10 of 195 charges, by up to 0.85 eV, though at none in a Mo or W dichalcogenide.", "definitions": "A defect counts as named while its guests stay near their sites and no other atom leaves its own by most of a bond. Other defects of the same atoms, such as swaps, weren't searched in full. Charge transition levels are thermodynamic, between the lowest shapes and spins found at each charge, and include the weakly screened energy of charging a sheet in vacuum. Of the band gaps, only the screened hybrid's and G₀W₀'s have that energy too, so a level just beyond another method's edge (a negative depth) can be inside a free sheet's gap. The screened hybrid's depths can be a few tenths of an eV too large, as its gap is mostly wider than G₀W₀'s and lacks spin–orbit coupling. A substrate or a dielectric would narrow the gap, and make donors and acceptors shallower. A carrier spreads over the cell if its mean weight on the outer half of the atoms is over 60% of that on all. A charge that is only such a carrier isn't counted, and a method that doesn't hold a charge has no value for its levels. A defect that is positive at mid-gap acts as a donor, and one that is negative as an acceptor, while a neutral one may still be a deep trap. There two charges are given where a level lies within 0.1 eV, and a neutral defect's spread carrier counts as given up. The screening length is 2π times the in-plane polarisability. One-electron levels are Kohn–Sham eigenvalues above that method's valence band, aligned by the far atoms with no charge correction. They're among the ten bands on either side of the last filled one, less those that spread over the cell. Without spin or spin–orbit coupling each holds two electrons. HSE06's solid reservoirs have r²SCAN+rVV10's cells, which are scaled to its own minimum unless they hold layers, chains or molecules. In a limit that is rich in one of the host's elements, the monolayer sets the other's, and no further compound is considered. A method in which the monolayer is unstable against its elements has no such limits. Heights count from the bent sheet, and nearest atoms are in Å from the defect's middle, with z along the normal. Moments are Hirshfeld's. A small v is a vacancy.", "notes": ["In HSE06 the level to the charge +2 lies well inside the valence band, and isn't listed."], "host_values": {"lattice_constants_Å": {"HSE06": [4.091], "r²SCAN+rVV10": [4.064], "rev-vdW-DF2": [4.107]}, "bonds_in_HSE06_Å": {"Ga–Ga": [2.45], "Ga–Te": [2.67]}, "band_gap_eV": {"HSE06": 2.17, "screened hybrid": 2.83, "r²SCAN+rVV10": 1.85, "rev-vdW-DF2": 1.45, "r²SCAN+rVV10 with spin–orbit coupling": 1.71, "G₀W₀ from r²SCAN, on HSE06's structure": 2.87}, "valence_band_from_the_vacuum_eV": {"HSE06": -5.73, "screened hybrid": -6.09, "r²SCAN+rVV10": -5.54, "rev-vdW-DF2": -5.5, "r²SCAN+rVV10 with spin–orbit coupling": -5.41}, "static_screening_length_in_r²SCAN+rVV10_Å": 44.5, "carriers_trapped_by_the_perfect_sheet": {"about": "In the same cells and methods, the sheet with no defect was searched for a pair of holes or of electrons that traps itself, from joined atoms and broken bonds, and in HSE06 for a single carrier, from a few distortions. A positive depth means that they are lower trapped than in the band, and a negative one that the state is metastable. No barrier to trapping was calculated, and none of this was checked against a measurement.", "states": [{"carriers": "a hole", "structure_in_HSE06": "No bond is made or broken. The largest moment is 0.07 μB, on Te.", "transition": "(+1/0)", "above_the_valence_band_eV": {"HSE06": -0.29, "screened hybrid": 0.07}}]}, "formation_energy_eV_per_formula_unit": {"HSE06": -0.93, "r²SCAN+rVV10": -0.72, "rev-vdW-DF2": -0.58}}, "formation_energy_when_neutral_eV": {"from solid Te (P3_121) and solid Ga (Cmce)": {"HSE06": 2.44, "r²SCAN+rVV10": 2.39, "rev-vdW-DF2": 2.18, "r²SCAN+rVV10 in the large cell": 2.42}, "Ga-rich": {"HSE06": 3.37, "r²SCAN+rVV10": 3.11, "rev-vdW-DF2": 2.75}, "Te-rich": {"HSE06": 1.51, "r²SCAN+rVV10": 1.68, "rev-vdW-DF2": 1.6}}, "charge_with_the_Fermi_level_at_mid_gap": {"HSE06": "0 or -1", "screened hybrid": "0 or -1", "r²SCAN+rVV10": "0 or -1", "rev-vdW-DF2": "0"}, "charges_stable_within_the_gap": {"HSE06": [1, 0, -1], "screened hybrid": [1, 0, -1]}, "charge_transition_levels": [{"transition": "(+1/0)", "from_the_vacuum_eV": {"HSE06": -5.31, "screened hybrid": -5.38, "r²SCAN+rVV10": -5.27, "rev-vdW-DF2": -5.19, "r²SCAN+rVV10 with spin–orbit coupling": -5.28, "r²SCAN+rVV10 in the large cell": -5.26}, "above_the_valence_band_eV": {"HSE06": 0.42, "screened hybrid": 0.71, "r²SCAN+rVV10": 0.27, "rev-vdW-DF2": 0.31, "r²SCAN+rVV10 with spin–orbit coupling": 0.13, "r²SCAN+rVV10 in the large cell": 0.27}, "below_the_conduction_band_eV": {"HSE06": 1.76, "screened hybrid": 2.13, "r²SCAN+rVV10": 1.58, "rev-vdW-DF2": 1.14, "r²SCAN+rVV10 with spin–orbit coupling": 1.58, "r²SCAN+rVV10 in the large cell": 1.57}}, {"transition": "(0/-1)", "from_the_vacuum_eV": {"HSE06": -4.65, "screened hybrid": -4.63, "r²SCAN+rVV10": -4.56, "rev-vdW-DF2": -4.66, "r²SCAN+rVV10 with spin–orbit coupling": -4.56, "r²SCAN+rVV10 in the large cell": -4.57}, "above_the_valence_band_eV": {"HSE06": 1.08, "screened hybrid": 1.46, "r²SCAN+rVV10": 0.97, "rev-vdW-DF2": 0.84, "r²SCAN+rVV10 with spin–orbit coupling": 0.85, "r²SCAN+rVV10 in the large cell": 0.97}, "below_the_conduction_band_eV": {"HSE06": 1.09, "screened hybrid": 1.38, "r²SCAN+rVV10": 0.87, "rev-vdW-DF2": 0.61, "r²SCAN+rVV10 with spin–orbit coupling": 0.86, "r²SCAN+rVV10 in the large cell": 0.88}}, {"transition": "(-1/-2)", "from_the_vacuum_eV": {"HSE06": -3.16, "screened hybrid": -3.24, "r²SCAN+rVV10": -3.22, "rev-vdW-DF2": -3.31, "r²SCAN+rVV10 with spin–orbit coupling": -3.23, "r²SCAN+rVV10 in the large cell": -3.23}, "above_the_valence_band_eV": {"HSE06": 2.57, "screened hybrid": 2.85, "r²SCAN+rVV10": 2.31, "rev-vdW-DF2": 2.19, "r²SCAN+rVV10 with spin–orbit coupling": 2.18, "r²SCAN+rVV10 in the large cell": 2.3}, "below_the_conduction_band_eV": {"HSE06": -0.4, "screened hybrid": -0.01, "r²SCAN+rVV10": -0.47, "rev-vdW-DF2": -0.74, "r²SCAN+rVV10 with spin–orbit coupling": -0.46, "r²SCAN+rVV10 in the large cell": -0.46}}], "agreement_of_the_methods": "HSE06, r²SCAN+rVV10 and rev-vdW-DF2 agree on the sign of the formation energy from the elements, and span 0.26 eV, or 11% of the largest. HSE06, screened hybrid, r²SCAN+rVV10 and rev-vdW-DF2 agree on its charge at mid-gap, though a level lies close to there. From the vacuum, the 4 functionals' (+1/0) levels span 0.19 eV, or 9% of HSE06's gap. From the vacuum, the 4 functionals' (0/-1) levels span 0.10 eV, or 5% of HSE06's gap. From the vacuum, the 4 functionals' (-1/-2) levels span 0.15 eV, or 7% of HSE06's gap.", "states": [{"charge": 1, "method": "HSE06", "net_spin_μB": 0, "structure": "One Ga lies 1.23 Å inwards and 1.34 Å sideways from a site of Ga, with 3 Te at 2.53 (×2) and 2.57 Å. From it, that site's other neighbours are 2 Te at 3.95 Å. One Te lies 1.23 Å inwards and 1.23 Å sideways from a site of Ga, with 1 Ga at 2.57 Å and 4 Te at 3.01 Å. A site of Ga is empty, and around it Te–Te is 4.00 and 4.15 (×2) Å, against 4.09 Å in the perfect sheet. Those two sites are 2.46 Å apart, one above the other.", "Bader_charges_e": ["Ga +0.74", "Te +0.18"], "one_electron_levels_in_the_gap_eV": {"HSE06": ["1.74: empty, 62% on Ga, 38% on Te", "1.95: empty, 73% on Te, 27% on Ga", "2.06: empty, 62% on Te, 38% on Ga", "2.11: empty, 82% on Te, 18% on Ga"], "r²SCAN+rVV10 with spin–orbit coupling": ["1.25 (×2): empty", "1.41 (×2): empty", "1.59 (×2): empty", "1.64 (×2): empty"]}, "charge_correction_eV": 0.67, "nearest_atoms": ["Ga 0.00 1.31 0.00", "Te 0.00 -1.26 0.00", "Te 0.00 2.40 2.28", "Te 0.00 2.40 -2.28", "Te -2.00 -1.24 2.26", "Te -2.00 -1.24 -2.25", "Te 2.00 -1.24 -2.25", "Te 2.00 -1.24 2.26", "Ga 2.18 3.68 1.23", "Ga -2.18 3.68 1.23", "Ga 2.18 3.68 -1.23", "Ga -2.18 3.68 -1.23", "Ga 2.12 -3.72 -1.23", "Ga -2.12 -3.72 -1.23", "Ga 2.12 -3.72 1.24", "Ga -2.12 -3.72 1.24", "Ga 4.13 -0.03 1.22", "Ga -4.14 -0.03 1.22", "Ga 4.14 -0.03 -1.22", "Ga -4.14 -0.03 -1.22"], "next_states_found": [{"higher_by_eV": {"HSE06": 0.01}, "net_spin_μB": 0, "structure": "One Te lies 0.16 Å inwards from a site of Ga, with 1 Ga at 2.72 Å and 2 Te at 2.77 Å. From it, that site's other neighbours are 1 Te at 3.53 Å. The sheet bends by 0.2 Å across the cell."}, {"higher_by_eV": {"HSE06": 0.03}, "net_spin_μB": 0, "structure": "One Te lies 0.47 Å outwards from a site of Ga, with 1 Ga at 2.82 Å and 3 Te at 2.94 Å."}]}, {"charge": 0, "method": "HSE06", "net_spin_μB": 1, "structure": "One Te lies 0.34 Å inwards and 0.37 Å sideways from a site of Ga, with 1 Ga at 2.62 Å and 2 Te at 2.75 and 3.28 Å. From it, that site's other neighbours are 1 Te at 3.48 Å. The sheet bends by 0.2 Å across the cell.", "largest_moments_μB": ["Te 0.49", "Te 0.31"], "Bader_charges_e": ["Te -0.10"], "one_electron_levels_in_the_gap_eV": {"HSE06": ["0.08: up, filled, 86% on Te, 14% on Ga", "0.27: up, filled, 85% on Te, 15% on Ga", "1.87: up, empty, 81% on Te, 19% on Ga", "0.29: down, filled, 84% on Te, 16% on Ga", "1.28: down, empty, 85% on Te, 15% on Ga", "1.93: down, empty, 80% on Te, 20% on Ga"], "r²SCAN+rVV10 with spin–orbit coupling": ["0.05: filled", "0.23 (×2): filled", "0.83: empty", "1.29: empty", "1.37: empty"]}, "nearest_atoms": ["Te 0.00 0.00 0.89", "Ga -0.28 0.36 -1.68", "Te -2.23 -0.79 2.30", "Te -0.15 2.82 2.57", "Te 2.40 -1.07 3.17", "Ga 2.04 -3.05 1.50", "Ga -2.16 -3.24 1.16", "Te 1.97 -0.83 -2.44", "Ga 3.95 0.24 1.53", "Ga 1.92 3.89 1.30", "Ga -2.12 3.91 1.19", "Ga 1.95 -3.10 -0.98"], "next_states_found": [{"higher_by_eV": {"HSE06": 0.03}, "net_spin_μB": 1, "structure": "One Te lies 0.55 Å inwards and 1.00 Å sideways from a site of Ga, with 1 Ga at 2.63 Å and 2 Te at 2.75 and 3.13 Å. From it, that site's other neighbours are 1 Te at 3.93 Å."}, {"higher_by_eV": {"HSE06": 0.24}, "net_spin_μB": 1, "structure": "One Ga lies in the sheet's middle plane, in a hollow, with 3 Te at 2.66 Å. One Te lies 1.23 Å inwards and 1.20 Å sideways from a site of Ga, with 1 Ga at 2.65 Å and 4 Te at 2.96 (×2) and 3.07 (×2) Å. From it, that site's other neighbours are 1 Te at 4.26 Å. A site of Ga is empty, and around it Te–Te is 3.98 and 4.14 (×2) Å, against 4.09 Å in the perfect sheet. Those two sites are 2.46 Å apart, one above the other."}]}, {"charge": -1, "method": "HSE06", "net_spin_μB": 0, "structure": "One Te lies 0.61 Å inwards and 0.76 Å sideways from a site of Ga, with 1 Ga at 2.55 Å and 1 Te at 2.75 Å. From it, that site's other neighbours are 2 Te at 3.49 and 3.92 Å. The sheet bends by 0.2 Å across the cell.", "Bader_charges_e": ["Te -0.21"], "one_electron_levels_in_the_gap_eV": {"HSE06": ["0.02 (×2): filled, 64% on Te, 36% on Ga", "0.41 (×2): filled, 85% on Te, 15% on Ga"], "r²SCAN+rVV10 with spin–orbit coupling": ["0.34 (×2): filled", "0.43 (×2): filled", "1.67 (×2): empty"]}, "charge_correction_eV": 0.66, "nearest_atoms": ["Te 0.00 0.00 0.64", "Te -2.19 -0.35 2.27", "Ga -0.41 0.67 -1.79", "Te -0.28 3.25 2.82", "Ga 1.94 -2.68 1.47", "Te 2.27 -0.73 3.18", "Ga -2.26 -2.78 1.15", "Ga 1.86 -2.72 -1.01", "Te 1.91 -0.47 -2.51", "Ga 1.68 4.19 1.43", "Ga 3.80 0.60 1.55", "Ga -2.12 4.25 1.32", "Ga -2.26 -2.77 -1.31", "Ga -4.28 0.79 1.03"]}, {"charge": -2, "method": "HSE06", "net_spin_μB": 1, "structure": "One Te lies 0.58 Å inwards and 0.65 Å sideways from a site of Ga, with 1 Ga at 2.51 Å and 1 Te at 3.22 Å. From it, that site's other neighbours are 2 Te at 3.48 and 3.89 Å.", "largest_moments_μB": ["Te 0.42", "Te 0.35", "Te 0.06"], "Bader_charges_e": ["Te -0.40"], "one_electron_levels_in_the_gap_eV": {"HSE06": ["0.04: up, filled, 65% on Te, 35% on Ga", "0.09: up, filled, 68% on Te, 32% on Ga", "0.51: up, filled, 84% on Te, 16% on Ga", "0.68: up, filled, 85% on Te, 15% on Ga", "0.97: up, filled, 88% on Te, 12% on Ga", "0.05: down, filled, 66% on Te, 34% on Ga", "0.10: down, filled, 71% on Te, 29% on Ga", "0.63: down, filled, 83% on Te, 17% on Ga", "0.75: down, filled, 85% on Te, 15% on Ga", "2.07: down, empty, 80% on Te, 20% on Ga"], "r²SCAN+rVV10 with spin–orbit coupling": ["0.04 (×2): filled", "0.13: filled", "0.16: filled", "0.46: filled", "0.53: filled", "0.65: filled", "0.72: filled", "0.90: filled", "1.60: empty"]}, "charge_correction_eV": 2.65, "nearest_atoms": ["Te 0.00 0.00 0.70", "Ga -0.29 0.51 -1.74", "Te -2.44 -0.60 2.71", "Te -0.28 3.19 2.92", "Ga 1.84 -2.69 1.40", "Te 2.27 -0.84 3.19", "Ga -2.28 -2.77 1.26", "Ga 1.84 -2.78 -1.08", "Ga 3.71 0.46 1.46", "Ga 1.63 4.05 1.41", "Ga -2.13 4.08 1.36", "Te 1.94 -0.64 -2.71", "Ga -4.25 0.56 1.23", "Ga -2.28 -2.82 -1.20", "Ga 3.72 0.52 -1.04"]}], "lowest_neutral_shapes_of_the_search": [{"method": "r²SCAN+rVV10, roughly, in the small cell", "above_the_lowest_eV": 0.0, "net_spin_μB": 1, "structure": "One Te lies 0.42 Å inwards and 0.54 Å sideways from a site of Ga, with 1 Ga at 2.60 Å and 2 Te at 2.79 and 3.30 Å. From it, that site's other neighbours are 1 Te at 3.36 Å."}, {"method": "r²SCAN+rVV10, roughly, in the small cell", "above_the_lowest_eV": 0.04, "net_spin_μB": 1, "structure": "One Te lies 0.14 Å inwards and 0.65 Å sideways from a site of Ga, with 1 Ga at 2.63 Å and 3 Te at 2.93, 3.00 and 3.31 Å."}, {"method": "r²SCAN+rVV10, roughly, in the small cell", "above_the_lowest_eV": 0.42, "net_spin_μB": 1, "structure": "One Ga lies in the sheet's middle plane, in a hollow, with 3 Te at 2.62 and 2.65 (×2) Å. One Te lies 1.21 Å inwards and 1.22 Å sideways from a site of Ga, with 1 Ga at 2.62 Å and 4 Te at 2.97 (×2) and 3.10 (×2) Å. From it, that site's other neighbours are 1 Te at 4.11 Å. A site of Ga is empty, and around it Te–Te is 3.91, 3.98 and 4.00 Å, against 4.06 Å in the perfect sheet. Those two sites are 2.42 Å apart, one above the other."}], "run_times": ["r²SCAN+rVV10 single point in our DFT code (36 atoms): 15 s on 4 vCPUs (AMD EPYC).", "r²SCAN+rVV10 rough relaxations of the search, up to eight in turn, in our DFT code, 20 runs (36 atoms): 88 to 1,673 s each on 4 vCPUs (AMD EPYC, Intel Xeon).", "relaxations with a learned potential, and not DFT (36 atoms): 3 s on one shared H100.", "relaxations with the learned potential PET-MAD, and not DFT (36 atoms): 95 s on 16 vCPUs (AMD EPYC).", "r²SCAN+rVV10 single point in our DFT code, 7 runs (144 atoms): 67 to 590 s each on 16 vCPUs (AMD EPYC, Intel Xeon).", "r²SCAN+rVV10 relaxation in our DFT code, 10 runs (144 atoms): 164 to 663 s each on 16 vCPUs (AMD EPYC, Intel Xeon).", "HSE06 single point in our DFT code (144 atoms): 19 s on one H200.", "HSE06 relaxation in our DFT code, 8 runs (144 atoms): 409 to 3,183 s each on 16 vCPUs (AMD EPYC, AMD EPYC 9755, Intel Xeon).", "HSE06 relaxation in our DFT code, 13 runs (144 atoms): 12 to 39 s each on one H200.", "HSE06 search for a lower electronic state in our DFT code, 2 runs (144 atoms): 50 to 62 s each on one H100.", "r²SCAN+rVV10 search for a lower electronic state in our DFT code, 6 runs (144 atoms): 185 to 1,425 s each on 16 vCPUs (AMD EPYC, Intel Xeon).", "screened hybrid single point in our DFT code (144 atoms): 62 s on one H200.", "screened hybrid single point with a search for a lower electronic state in our DFT code, 2 runs (144 atoms): 176 to 201 s each on one H100.", "rev-vdW-DF2 single point in our DFT code (144 atoms): 58 s on 16 vCPUs (AMD EPYC).", "rev-vdW-DF2 relaxation with a search for a lower electronic state in our DFT code, 5 runs (144 atoms): 156 to 1,082 s each on 16 vCPUs (AMD EPYC, Intel Xeon).", "r²SCAN+rVV10 spin–orbit single point in our DFT code (144 atoms): 23 s on one H200.", "r²SCAN+rVV10 spin–orbit single point with a search for a lower electronic state in our DFT code, 2 runs (144 atoms): 56 to 62 s each on one H100.", "r²SCAN+rVV10 single point in our DFT code (256 atoms): 18 s on one H200.", "r²SCAN+rVV10 relaxation in our DFT code, 2 runs (256 atoms): 41 to 44 s each on one H100.", "HSE06 search for a lower electronic state in our DFT code, 3 runs (144 atoms): 43 to 54 s each on one H200.", "screened hybrid single point with a search for a lower electronic state in our DFT code, 3 runs (144 atoms): 72 to 168 s each on one H200.", "r²SCAN+rVV10 spin–orbit single point with a search for a lower electronic state in our DFT code, 3 runs (144 atoms): 15 to 48 s each on one H200.", "r²SCAN+rVV10 relaxation in our DFT code, 3 runs (256 atoms): 20 to 35 s each on one H200.", "HSE06 search for a lower electronic state in our DFT code, in which at least one calculation stopped for want of memory (144 atoms): 2,305 s on 16 vCPUs (Intel Xeon).", "HSE06 search for a lower electronic state in our DFT code (144 atoms): 1,253 s on 60 vCPUs (Intel Xeon).", "HSE06 search for a lower electronic state in our DFT code (144 atoms): 1,276 s on 32 vCPUs (Intel Xeon)."]}